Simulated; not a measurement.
{"formula": "Ba3P6O6N8", "space_group": "P-3", "property": "Bader charges", "method": {"name": "r²SCAN, with Bader's analysis of the density", "program": "our DFT code", "known_error": "In our tests on over 100 crystals, our DFT code's and VASP's mean charges of an element differed by 0.01 e in the median, and by about 0.3 e at most, in perchlorates, where our DFT code's match a calculation with all the electrons."}, "notes": ["A Bader charge is not an oxidation state: in a salt it's usually smaller, and in an alloy it also counts how the atoms share the space.", "Our own script averages the atoms' charges, and gives any maximum of the density on a bond between two like atoms of a non-metal or metalloid to those atoms.", "The remaining notes are on the crystal's structure and ground state.", "The gap in r²SCAN is typically 20 to 30% too narrow, by our tests."], "values": {"mean_charges_e": {"Ba": 1.67, "P": 3.69, "O": -1.58, "N": -2.21}, "mean_basin_volumes_Å3": {"Ba": 23.7, "P": 3.2, "O": 15.2, "N": 15.0}}, "structure": {"cell": {"a": 7.419, "c": 6.335}, "sites": [["Ba", "1a", 0, 0, 0], ["Ba", "2d", "1/3", "2/3", 0.1145], ["P", "6g", 0.1764, 0.4001, 0.6027], ["O", "6g", 0.0773, 0.368, 0.8211], ["N", "2d", "1/3", "2/3", 0.5724], ["N", "6g", 0.023, 0.3283, 0.4019]], "relaxed_in": "r²SCAN", "starting_structure": "a measured one from the Crystallography Open Database"}, "ground_state": {"method": "r²SCAN", "program": "our DFT code", "energy_above_hull_meV_per_atom": 0, "magnetic_order": "none"}, "run_times": {"this_property": ["Our DFT code, r²SCAN single point with Bader charges (23 atoms, 150 k-points): 10 s on 16 vCPUs (AMD EPYC)."]}}